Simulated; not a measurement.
{"material": "amorphous Al₀.₇La₀.₃O₁.₅ on InGaAs₂", "family": "amorphous insulators on silicon, germanium and other cubic channels", "design": {"channel": "InGaAs2", "host": "Al", "guest": "La", "share": 0.3, "nitrogen": 0}, "what": "one cell of amorphous Al₀.₇La₀.₃O₁.₅", "formula": "Al31La13O66", "method": "Quenched from the melt with the learned potential PET-MAD, which also gave the vibrations, and relaxed with its cell in r²SCAN (our DFT code). The gap with vibrations is from one snapshot, so its difference from the gap at rest is noisy. A gap is at Γ. It passes over one filled level for every 20 anions, and up to as many empty ones that are spread over fewer than ten atoms. Our DFT code is version 0.2.0, and VASP is version 6.6.1, in our patched build r10. PET-MAD gives forces in two ways, as the gradient of its energy and by a quicker direct prediction, which needn't agree with it. This cell was quenched with the gradient, and the glasses in the method's own check against measurements with the direct forces. The optical permittivity is from r²SCAN in VASP.", "check_against_measurements": {"summary": "This method failed its check, against internal photoemission from one group on 12 channels and photoemission from seven groups on silicon. Between channels, a change in the insulator's conduction edge over the channel's valence edge was 0.68 eV off (root mean square), where 0.5 was allowed and predicting no change gives 0.70. A change of insulator was 0.69 eV off for electrons, against 0.64, and 0.87 for holes, against 0.92. Without silica, both were about twice as far off as predicting no change. Against internal photoemission, the conduction edges of insulators other than silica lay 0.5 eV too low on silicon, on average, and 0.5 eV too high on germanium. Barriers for holes were 0.7 eV too high on average, and Al₂O₃'s and HfO₂'s on silicon 0.9 to 2.3 eV too high. Nine of the alloy channels weren't compared, SiGe among them. The channel's gap, which the barrier for electrons subtracts, is unchecked, as are the density, the permittivity and the bonds.", "properties": {}}, "caveats": ["By our own rule, a cell is partly crystallised if its cations' strongest Bragg peak is over half a perfect crystal's. Glassy ones have 0.15 to 0.4 of it, and some lie between.", "The hybrid's gaps of these glasses can miss those of real films by about 2 eV either way. Silica's is 9.9 eV against a measured 8.9 (Afanas'ev and Stesmans, 2000)."], "quench_ps": 13.8, "partly_crystallised": false, "density_g_cm3": 4.157, "optical_permittivity_zz": 3.136, "gap_ev": {"r2scan": 4.454, "hse06": 5.582, "dielectric_dependent_pbe0": 6.978, "dielectric_dependent_pbe0_with_vibrations": 6.702}, "cations": {"Al": {"anions_around": 4.226, "median_bond_angstrom": 1.774}, "La": {"anions_around": 7.077, "median_bond_angstrom": 2.516}}, "largest_force_left_ev_angstrom": 0.044, "structure_from_learned_potential": {"lattice_angstrom": [[11.421, 0.0, 0.0], [0.0, 11.421, 0.0], [0.0, 0.0, 11.421]], "sites_fractional": [["O", 0.6515, 0.1907, 0.6115], ["Al", 0.7822, 0.9038, 0.4121], ["O", 0.2809, 0.4242, 0.4676], ["O", 0.2605, 0.8232, 0.0445], ["Al", 0.9937, 0.1566, 0.4712], ["O", 0.5469, 0.525, 0.7965], ["Al", 0.3196, 0.3863, 0.3255], ["O", 0.0302, 0.1186, 0.3259], ["O", 0.269, 0.5813, 0.6405], ["Al", 0.2023, 0.5678, 0.1847], ["O", 0.6433, 0.7931, 0.8179], ["La", 0.6426, 0.6465, 0.6475], ["O", 0.797, 0.2424, 0.9628], ["La", 0.4698, 0.8452, 0.4629], ["O", 0.8809, 0.8975, 0.765], ["O", 0.5068, 0.5147, 0.0308], ["O", 0.2785, 0.9176, 0.4921], ["Al", 0.7133, 0.1539, 0.8607], ["Al", 0.1605, 0.3358, 0.9342], ["O", 0.0751, 0.8519, 0.657], ["O", 0.5832, 0.2288, 0.8525], ["Al", 0.7787, 0.3681, 0.4824], ["Al", 0.7992, 0.1271, 0.5989], ["O", 0.7435, 0.4419, 0.614], ["Al", 0.2977, 0.7282, 0.2925], ["O", 0.2192, 0.0509, 0.6739], ["O", 0.3457, 0.2476, 0.6471], ["O", 0.1589, 0.4603, 0.845], ["Al", 0.5785, 0.4896, 0.397], ["Al", 0.1777, 0.5967, 0.9092], ["O", 0.8028, 0.7979, 0.9985], ["O", 0.3543, 0.6764, 0.4253], ["La", 0.9719, 0.6994, 0.0965], ["O", 0.6577, 0.8413, 0.3431], ["O", 0.3492, 0.6209, 0.1892], ["La", 0.9838, 0.127, 0.8737], ["O", 0.046, 0.905, 0.1509], ["La", 0.1444, 0.3997, 0.6437], ["O", 0.9804, 0.5183, 0.5961], ["Al", 0.3351, 0.6853, 0.7296], ["O", 0.9083, 0.386, 0.7986], ["Al", 0.9697, 0.0172, 0.2236], ["Al", 0.1077, 0.8354, 0.813], ["O", 0.7948, 0.6057, 0.7757], ["O", 0.6591, 0.5136, 0.243], ["O", 0.0756, 0.7058, 0.8794], ["O", 0.4943, 0.9251, 0.0413], ["Al", 0.2805, 0.1605, 0.7583], ["Al", 0.4523, 0.2269, 0.9318], ["O", 0.3745, 0.8579, 0.2674], ["O", 0.2674, 0.0344, 0.1207], ["O", 0.7225, 0.0074, 0.5147], ["O", 0.3295, 0.234, 0.2864], ["Al", 0.4991, 0.5663, 0.1737], ["La", 0.5343, 0.344, 0.6747], ["O", 0.8306, 0.6855, 0.256], ["O", 0.212, 0.2695, 0.0634], ["O", 0.3307, 0.6181, 0.8713], ["O", 0.6831, 0.117, 0.1595], ["O", 0.629, 0.6351, 0.4286], ["O", 0.4953, 0.5005, 0.5378], ["O", 0.1384, 0.5688, 0.0514], ["La", 0.4775, 0.9199, 0.8244], ["Al", 0.8794, 0.3829, 0.9469], ["O", 0.0134, 0.3227, 0.9935], ["O", 0.8246, 0.3171, 0.1967], ["Al", 0.8166, 0.4742, 0.2202], ["Al", 0.4325, 0.4991, 0.899], ["Al", 0.8657, 0.4921, 0.7], ["O", 0.4594, 0.4495, 0.2931], ["O", 0.9738, 0.5122, 0.2158], ["O", 0.9357, 0.1136, 0.1046], ["O", 0.87, 0.8127, 0.5054], ["O", 0.4587, 0.7424, 0.6624], ["O", 0.8421, 0.4654, 0.3841], ["Al", 0.9318, 0.897, 0.6208], ["Al", 0.8037, 0.1935, 0.1112], ["Al", 0.5835, 0.0741, 0.5432], ["La", 0.291, 0.1299, 0.4814], ["O", 0.8462, 0.959, 0.2864], ["O", 0.822, 0.143, 0.7516], ["O", 0.2634, 0.8241, 0.7564], ["La", 0.562, 0.2318, 0.2678], ["O", 0.1142, 0.2355, 0.5168], ["O", 0.8238, 0.4981, 0.0355], ["O", 0.4978, 0.9846, 0.6302], ["O", 0.3812, 0.3557, 0.8816], ["O", 0.5011, 0.0966, 0.416], ["Al", 0.1593, 0.9355, 0.0531], ["Al", 0.311, 0.1824, 0.1356], ["Al", 0.7687, 0.8722, 0.8634], ["La", 0.6741, 0.9135, 0.132], ["O", 0.8601, 0.2366, 0.4994], ["O", 0.3761, 0.1087, 0.8654], ["O", 0.1482, 0.6828, 0.2771], ["O", 0.0983, 0.9564, 0.9107], ["O", 0.942, 0.0448, 0.5689], ["O", 0.1551, 0.231, 0.8177], ["Al", 0.3521, 0.5527, 0.515], ["Al", 0.6794, 0.6865, 0.2906], ["O", 0.6368, 0.3474, 0.4235], ["O", 0.4525, 0.2109, 0.0842], ["Al", 0.3672, 0.903, 0.1203], ["La", 0.0433, 0.3114, 0.201], ["Al", 0.2165, 0.9079, 0.6282], ["La", 0.6799, 0.6193, 0.952], ["O", 0.5852, 0.7027, 0.1649], ["La", 0.9673, 0.6189, 0.4095], ["O", 0.7038, 0.0076, 0.9105], ["O", 0.2012, 0.432, 0.2468]]}, "structure_after_r2scan": {"lattice_angstrom": [[11.701, -0.06, 0.328], [-0.06, 11.359, -0.263], [0.328, -0.263, 11.129]], "sites_fractional": [["O", 0.6497, 0.1912, 0.604], ["Al", 0.7891, 0.8974, 0.4064], ["O", 0.2681, 0.4267, 0.4613], ["O", 0.2958, 0.8468, 0.9967], ["Al", 0.9944, 0.1554, 0.4702], ["O", 0.5498, 0.5272, 0.8054], ["Al", 0.3144, 0.3961, 0.314], ["O", 0.0316, 0.1157, 0.3183], ["O", 0.2668, 0.5711, 0.6489], ["Al", 0.1673, 0.5824, 0.2108], ["O", 0.6448, 0.8092, 0.8132], ["La", 0.6418, 0.6461, 0.6608], ["O", 0.7973, 0.2506, 0.9703], ["La", 0.4857, 0.8285, 0.4587], ["O", 0.8917, 0.8999, 0.7757], ["O", 0.4834, 0.5233, 0.0393], ["O", 0.2644, 0.8808, 0.4609], ["Al", 0.7163, 0.1564, 0.8704], ["Al", 0.1566, 0.3214, 0.9343], ["O", 0.0684, 0.8444, 0.6412], ["O", 0.5862, 0.2169, 0.8513], ["Al", 0.7776, 0.3662, 0.4801], ["Al", 0.7932, 0.1289, 0.5928], ["O", 0.7453, 0.4395, 0.6218], ["Al", 0.2781, 0.756, 0.334], ["O", 0.2269, 0.0366, 0.6499], ["O", 0.3508, 0.2339, 0.6292], ["O", 0.1645, 0.4559, 0.8683], ["Al", 0.5783, 0.4911, 0.3944], ["Al", 0.177, 0.6019, 0.9198], ["O", 0.7894, 0.7953, 0.0036], ["O", 0.3591, 0.6735, 0.436], ["La", 0.9609, 0.7141, 0.0948], ["O", 0.6684, 0.8345, 0.3392], ["O", 0.3164, 0.642, 0.2093], ["La", 0.9751, 0.1115, 0.8691], ["O", 0.0652, 0.9042, 0.1332], ["La", 0.1345, 0.4004, 0.651], ["O", 0.9808, 0.521, 0.607], ["Al", 0.3302, 0.6824, 0.7321], ["O", 0.9176, 0.3909, 0.8026], ["Al", 0.9783, 0.0116, 0.2113], ["Al", 0.0995, 0.8267, 0.7991], ["O", 0.7888, 0.6054, 0.7916], ["O", 0.6741, 0.5066, 0.2533], ["O", 0.0748, 0.6988, 0.8705], ["O", 0.5062, 0.9339, 0.0434], ["Al", 0.2794, 0.1507, 0.7423], ["Al", 0.4501, 0.2246, 0.9204], ["O", 0.3786, 0.8602, 0.2641], ["O", 0.2725, 0.0323, 0.126], ["O", 0.7241, 0.0109, 0.5004], ["O", 0.3269, 0.2408, 0.2822], ["Al", 0.4549, 0.5887, 0.1813], ["La", 0.5304, 0.3418, 0.6708], ["O", 0.8284, 0.6645, 0.2549], ["O", 0.2094, 0.2536, 0.0569], ["O", 0.3276, 0.6194, 0.8752], ["O", 0.6945, 0.1281, 0.1779], ["O", 0.6195, 0.6413, 0.4372], ["O", 0.4875, 0.4925, 0.5378], ["O", 0.137, 0.6225, 0.0686], ["La", 0.4656, 0.913, 0.8257], ["Al", 0.8896, 0.384, 0.9563], ["O", 0.0138, 0.3149, 0.9982], ["O", 0.8484, 0.3277, 0.1968], ["Al", 0.8322, 0.4888, 0.2289], ["Al", 0.4259, 0.5029, 0.9007], ["Al", 0.8623, 0.4909, 0.7094], ["O", 0.4545, 0.4646, 0.2915], ["O", 0.0028, 0.5233, 0.229], ["O", 0.9343, 0.1048, 0.0978], ["O", 0.8598, 0.812, 0.5113], ["O", 0.4596, 0.7384, 0.6755], ["O", 0.8515, 0.4667, 0.3918], ["Al", 0.9307, 0.8994, 0.6207], ["Al", 0.8146, 0.1984, 0.1177], ["Al", 0.5831, 0.0734, 0.5309], ["La", 0.2908, 0.1196, 0.4615], ["O", 0.8643, 0.9335, 0.2741], ["O", 0.8165, 0.1418, 0.7477], ["O", 0.251, 0.8151, 0.737], ["La", 0.5549, 0.2419, 0.2615], ["O", 0.1143, 0.2299, 0.5167], ["O", 0.8383, 0.5078, 0.0466], ["O", 0.5012, 0.9743, 0.6154], ["O", 0.3925, 0.3544, 0.8674], ["O", 0.5028, 0.1006, 0.406], ["Al", 0.179, 0.9385, 0.0309], ["Al", 0.3111, 0.1816, 0.1304], ["Al", 0.7688, 0.874, 0.8696], ["La", 0.6713, 0.9236, 0.1391], ["O", 0.862, 0.2365, 0.4948], ["O", 0.3701, 0.1076, 0.8525], ["O", 0.1346, 0.6968, 0.3271], ["O", 0.1051, 0.9559, 0.8962], ["O", 0.9381, 0.0427, 0.5639], ["O", 0.1534, 0.2219, 0.8065], ["Al", 0.3499, 0.5453, 0.5156], ["Al", 0.6781, 0.6729, 0.2895], ["O", 0.6377, 0.3502, 0.4236], ["O", 0.4501, 0.2122, 0.0756], ["Al", 0.3745, 0.9052, 0.1173], ["La", 0.049, 0.3117, 0.2107], ["Al", 0.2113, 0.8903, 0.6071], ["La", 0.6759, 0.6062, 0.9731], ["O", 0.5728, 0.6927, 0.1801], ["La", 0.9655, 0.6282, 0.4326], ["O", 0.7318, 0.0171, 0.9327], ["O", 0.2088, 0.4365, 0.2257]]}, "run_times": ["r²SCAN and HSE06 on the channel's crystal in our DFT code (8 atoms): 279 s on 16 vCPUs (AMD EPYC).", "melt and quench of the insulator on the channel with PET-MAD, 10 runs (250 atoms): 653 to 1,737 s each on 16 vCPUs (AMD EPYC, Intel Xeon).", "r²SCAN relaxation of the stack in our DFT code, 10 runs (250 atoms): 226 to 835 s each on 16 vCPUs (AMD EPYC, Intel Xeon).", "melt, quench and vibrations of the glass with PET-MAD, on its energy's gradient, 6 runs (110 atoms): 4,251 to 4,314 s each on 4 vCPUs (AMD EPYC).", "r²SCAN relaxation of the glass in our DFT code, 6 runs (110 atoms): 75 to 379 s each on 16 vCPUs (AMD EPYC, Intel Xeon).", "levels of the glass in our DFT code, once with HSE06 and twice with dielectric-dependent PBE0, 6 runs (110 atoms): 180 to 323 s each on 16 vCPUs (AMD EPYC)."]}